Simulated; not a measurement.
{"formula": "CsDyCdSe3", "space_group": "Cmcm", "property": "relaxed structure and ground state", "method": {"name": "PBE", "program": "our DFT code", "in_general": "The crystal is relaxed with density functional theory in our DFT code, a plane-wave PAW code, using PBE, a GGA functional, with spin. DFT starts from a learned potential's guess (PET-MAD or PET-OMat) where that lies near the starting structure, and from the starting structure too where the guess goes far. A few collinear magnetic orders are tried wherever a moment survives, and the relaxation keeps the starting symmetry unless such an order lowers it. All this is at 0 K, for perfectly ordered crystals, without zero-point energy, spin–orbit coupling, a Hubbard U or long-range dispersion forces.", "caveats": ["Holding 4f in the core can leave false steps in formation energy against La and Lu, which keep it in the valence. We haven't measured them in PBE. A frozen 4f shell overstates the lanthanides' contraction. In our r²SCAN tests against measured cells, insulators' volumes were typically 2% too large with Pr or Nd and 1 to 2% too small with Dy to Tm, against 0.5% too large with Y, La or Lu.", "Our PAW files hold the 4f electrons of Dy in the core, as those of a trivalent ion, so its 4f moments and levels are left out unless a method treats that shell by name."]}, "notes": ["Dy is calculated as trivalent, with its 4f electrons held in the core, so their moment and levels are left out. Its PAW file is pslibrary's, regenerated by Quantum ESPRESSO 7.5's atomic code with an added f projector that was set by agreement with VASP.", "Holding 4f in the core can leave false steps in formation energy against La and Lu, which keep it in the valence. We haven't measured them in PBE. A frozen 4f shell overstates the lanthanides' contraction. In our r²SCAN tests against measured cells, insulators' volumes were typically 2% too large with Pr or Nd and 1 to 2% too small with Dy to Tm, against 0.5% too large with Y, La or Lu."], "values": {"volume_Å3_per_atom": 32.82, "density_g_per_cm3": 5.44, "formation_energy_eV_per_atom": -1.375, "band_gap_eV": 2.07, "least_direct_gap_eV": 2.07, "magnetic_order_without_4f_moments": "none"}, "structure": {"cell": {"a": 4.299, "b": 16.366, "c": 11.195}, "sites": [["Cs", "4c", 0, 0.2557, 0.25], ["Dy", "4a", 0, 0, 0], ["Cd", "4c", 0, 0.5396, 0.25], ["Se", "4c", 0, 0.9399, 0.25], ["Se", "8f", 0, 0.3833, 0.5453]], "relaxed_in": "PBE", "starting_structure": "a measured one from the Crystallography Open Database", "before_relaxation": {"space_group": "Cmcm", "cell": {"a": 4.242, "b": 15.827, "c": 11.083}, "sites": [["Cs", "4c", 0, 0.2574, 0.25], ["Dy", "4a", 0, 0, 0], ["Cd", "4c", 0, 0.5417, 0.25], ["Se", "4c", 0, 0.9402, 0.25], ["Se", "8f", 0, 0.3798, 0.5453]]}}, "measured": ["Measured at 153 K: a = 4.242 Å, b = 15.827 Å and c = 11.083 Å (Mitchell et al., Inorganic Chemistry, 2003; COD 4313794). The relaxed volume is 5.8% larger. In the measured cell, the relaxed fractional coordinates put every atom within 0.06 Å of its measured place."], "notes_on_the_results": {"notes": ["Relaxed CsDyCdSe₃: space group Cmcm, 12 atoms in the primitive cell, 32.82 Å³ per atom, 5.44 g/cm³", "Neighbours: Cs has 8 Se (2 at 3.70, 4 at 3.88 and 2 at 3.91 Å). Dy has 6 Se (4 at 2.92 and 2 at 2.97 Å) [DySe₆ octahedron, angles 85 to 95°]. Cd has 4 Se (2 at 2.62 and 2 at 2.70 Å) [CdSe₄ tetrahedron, angles 106 to 122°]. Se1 has 2 Cd at 2.70 Å, 2 Dy at 2.97 Å and 2 Cs at 3.70 Å. Se2 has 1 Cd at 2.62 Å, 2 Dy at 2.92 Å and 3 Cs (2 at 3.88 and 1 at 3.91 Å). The shortest Dy–Cd distance is 3.59 Å.", "Formation energy: −1.375 eV per atom, from bcc Cs (space group Im-3m), hcp Dy (space group P6_3/mmc), hcp Cd (space group P6_3/mmc) and trigonal Se (space group P3_121).", "Magnetism: no moments survive from a start with parallel spins. Dy's 4f moment is left out, since its 4f electrons are held in the core.", "Band gap (PBE): 2.07 eV, direct, at Γ."]}, "run_times": {"this_calculation": ["Our DFT code, PBE single point, 2 runs (12 atoms): 15 s (120 k-points) and 21 s (24 k-points, spin-polarised) on 4 vCPUs (AMD EPYC).", "Our DFT code, PBE relaxation (12 atoms, 24 k-points, 6 steps): 43 s on 4 vCPUs (AMD EPYC).", "Our DFT code, PBE single point with band energies, 2 runs (12 atoms, 24 k-points): 6 s (bands at 4 k-points) and 17 s (bands at 49 k-points) on 4 vCPUs (AMD EPYC).", "Together these used 6.8 vCPU-minutes."]}}